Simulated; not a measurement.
{"formula": "KH", "space_group": "Fm-3m", "property": "surface energy and band edges", "of": {"face": "(2 1 0)", "termination": "half a plane of KH, with KH at 1.27 Å beneath it as cut"}, "method": {"name": "r²SCAN on a slab, with HSE06 for the band edges that are marked so", "program": "dft", "known_error": "In our tests on ten faces, ionisation energies were on average 0.4 eV off in HSE06 and 0.8 in r²SCAN, and up to 1.1 and 1.7 too low (MgO), and seven faces' affinities 0.3 and 0.4 eV off on average, and up to 0.9 and 1.2; the surface energy is untested."}, "notes": ["The band edges are the crystal's own, and leave out the face's states in the gap.", "The cut leaves half of one plane on each side, and a face that ends in a whole plane can have very different values.", "The cut breaks 16.8 K–H (2.83 Å) bonds per nm², for the two new faces together.", "The slab is bare and stoichiometric. A learned potential (PET-OMat) chose its cut and starting positions, from which r²SCAN relaxed it, with its middle held. A reconstruction may have been missed.", "The remaining notes are on the crystal's structure and ground state.", "The gap in r²SCAN is typically 20 to 30% too narrow, by our tests."], "caution": "The crystal's structure or ground state is in some doubt; see the notes after the results.", "structure": {"cell": {"a": 5.658}, "sites": [["K", "4a", 0, 0, 0], ["H", "4b", 0.5, 0.5, 0.5]], "relaxed_in": "r²SCAN", "starting_structure": "a measured one from the Crystallography Open Database", "slab": {"atoms": 64, "thickness_A": 20.2, "surface_cell": {"a": 5.66, "b": 12.65, "gamma": 90.0}}}, "values": {"surface_energy_J_per_m2": 0.27, "ionisation_energy_eV": 4.12, "electron_affinity_eV": 0.24, "ionisation_energy_hse06_eV": 4.59, "electron_affinity_hse06_eV": 0.09, "filled_surface_states_above_valence_top_eV": 0.33, "tensile_surface_stress_averaged_over_directions_N_per_m": 0.2, "outer_atoms_move_out_from_slab_middle_A": {"K": -0.01, "H": -0.04}}, "ground_state": {"method": "r²SCAN", "program": "dft", "energy_above_hull_meV_per_atom": 0, "magnetic_order": "none"}, "notes_on_the_results": {"notes": ["Another cut of this face gives 0.27 J/m².", "The remaining notes are on the crystal's structure and ground state.", "Learned potentials relaxed some other structures of this formula and put them higher, and DFT didn't calculate them, so one may still be lower."]}, "run_times": {"this_property": ["The learned potential PET-OMat, first guess at the structure, which DFT may not use (2 atoms): 8 s on 4 vCPUs (AMD EPYC).", "The learned potential PET-OMat, screening and relaxations of candidate slabs, 3 runs (at most 128 atoms): from 22 s (1 face) to 40 s (7 faces) on 16 vCPUs (AMD EPYC), summing to 93 s.", "r²SCAN relaxation in a fixed cell, 5 runs (cell with vacuum): from 10 s (16 atoms, 16 k-points, 2 steps) to 30 s (24 atoms, 9 k-points, 4 steps) on 4 vCPUs, summing to 98 s.", "r²SCAN relaxation in a fixed cell, 5 runs (cell with vacuum): from 8 s (22 atoms, 12 k-points, 2 steps) to 27 s (64 atoms, 6 k-points, 3 steps) on 16 vCPUs (AMD EPYC), summing to 80 s.", "r²SCAN single point, 16 runs: from 2 s (4 atoms, 144 k-points) to 26 s (32 atoms, 12 k-points, cell with vacuum) on 4 vCPUs, summing to 2.9 min.", "r²SCAN single point, 4 runs (cell with vacuum): from 10 s (32 atoms, 16 k-points) to 25 s (64 atoms, 8 k-points) on 16 vCPUs (AMD EPYC), summing to 69 s.", "r²SCAN single point with band energies, 5 runs (cell with vacuum): from 9 s (16 atoms, 25 k-points, bands at 23 k-points) to 54 s (64 atoms, 8 k-points, bands at 18 k-points) on 16 vCPUs (AMD EPYC), summing to 2.1 min.", "r²SCAN single point with band energies (2 atoms, 5×5×5 k-mesh, bands at 1 k-point): 4 s on 4 vCPUs (AMD EPYC).", "HSE06 single point with band energies (2 atoms, 5×5×5 k-mesh, bands at 1 k-point): 4 s on 16 vCPUs (AMD EPYC).", "HSE06 single point, 5 runs (cell with vacuum): from 7 s (12 atoms, 9 k-points) to 36 s (48 atoms, 3 k-points) on 16 vCPUs (AMD EPYC), summing to 1.8 min.", "Together these used 2.4 vCPU-hours.", "These runs were for 5 cuts of its faces together."]}}